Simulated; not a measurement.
{"formula": "Ba2LuCrO6", "space_group": "Fm-3m", "property": "refractive index and optical absorption", "method": {"name": "r²SCAN+U by independent particles, moved to HSE06's gap, without excitons, local fields, phonons or spin–orbit coupling", "program": "dft", "known_error": "We have no test on magnets, and in our tests on 54 other crystals with direct gaps over 1.2 eV, it missed the refractive index measured below the gap by 3% on average."}, "notes": ["r²SCAN puts lutetium's filled 4f level too high, so it may form the valence top here or mix into it, where a real crystal's doesn't.", "HSE06 can hold up moments and open a false gap in a compound that is really a metal, as many with one d electron or a mixed valence are.", "The onsets share the error of HSE06's gap. In our tests on 44 magnetic insulators of 3d metals, HSE06 missed the measured gap, mostly an edge of absorption, by 0.7 eV on average, and was usually too wide.", "Coordinates of k are in the reciprocal axes of the conventional cell.", "The remaining notes are on the crystal's structure and ground state.", "r²SCAN+U can choose the wrong magnetic order, or give one to a crystal that really has none."], "caution": "Some of these results are doubtful; see the notes after them.", "values": {"refractive_index_at_long_wavelengths": 2.58, "electronic_permittivity": 6.68, "refractive_index_at_589_nm": 1.63, "abbe_number": null, "onset_of_direct_absorption_at_1_per_μm_eV": 1.81, "onset_above_band_gap_eV": 0.0, "onset_of_direct_absorption_at_10_per_μm_eV": 1.81, "direct_absorption_at_589_nm_per_μm": 15, "efficiency_of_an_ideal_solar_cell_0.5_μm_thick_by_direct_absorption_percent": 27.0}, "structure": {"cell": {"a": 8.152}, "sites": [["Ba", "8c", 0.25, 0.25, 0.25], ["Lu", "4a", 0, 0, 0], ["Cr", "4b", 0.5, 0.5, 0.5], ["O", "24e", 0.2687, 0, 0]], "relaxed_in": "r²SCAN+U (U = 1 eV on Cr)", "starting_structure": "a calculated one from the Alexandria database"}, "ground_state": {"method": "r²SCAN+U", "program": "dft", "energy_above_hull_meV_per_atom": 82, "magnetic_order": "ferromagnetic"}, "notes_on_the_results": {"notes": ["Every transition is moved up by 1.17 eV, which makes the least direct gap 1.81 eV, as in HSE06. That is also its band gap.", "The transition across r²SCAN+U's least direct gap, at a point near k = (0.48, 0.27, 0.27), is weak: its Kane energy 2|p|²/m is 0.10 eV, as a mean over polarisations. No transition at that point up to 3.0 eV higher has a mean Kane energy of 1 eV. But absorption is strong just above that gap, so the transition across the least direct gap doesn't describe the edge.", "Up to 9 eV, the mean ε₂, smoothed by 0.1 eV, has 5 peaks, of which the lowest in energy and the most prominent are 10 at 1.9 eV, 5.4 at 3.1 eV, 3.6 at 4.2 eV and 4.4 at 5.9 eV.", "Light of 589 nm lies above the direct gap, so the index there is the real part of a complex one, which we haven't tested and which can change fast with the wavelength. The mean index doesn't rise from 656 nm to 486, where it is 3.77 and 2.54, so it has no Abbe number.", "Sunlight (AM1.5G) offers 19.5 mA/cm² above the band gap of 1.81 eV, of which a film 500 nm thick on a mirror, with no reflection at its front, absorbs 19.5. With only the radiative loss of a perfect absorber with that gap, a film's efficiency would be 27.0%. That is as uncertain as the absorption near the edge.", "The shift exceeds the gap that it corrects, so the strength of the absorption near the edge is uncertain. Where that absorption is strong, the index is uncertain too, even at long wavelengths. In a magnet one shift for all transitions is crude, and those within an ion's own shell, which colour many such crystals, are missing. Its magnetic order, with its orbitals, has less symmetry than the given structure, and so adds to any difference between polarisations. Domains, or warmth, would average that part out.", "The order of its spins splits polarisations that the given structure makes alike, so the spread of the onsets is unsure, and the birefringence may owe something to that order.", "The remaining notes are on the crystal's structure and ground state.", "In our tests on oxides of tetravalent or pentavalent Cr, so narrow a gap in r²SCAN with a U was typically a quarter of HSE06's. So it may be several times too narrow, though the only one that we could set against measurement was too wide."]}, "run_times": {"this_property": ["HSE06 single point with band energies (10 atoms, 4×4×4 k-mesh, bands at 2 k-points, spin-polarised): 26 s on 16 vCPUs (Intel Xeon).", "r²SCAN+U single point with independent-particle optics (10 atoms, 8×8×8 k-mesh, 98 bands, k·p interpolation between the k-points, spin-polarised): 1.9 min on 4 vCPUs (Intel Xeon).", "r²SCAN+U single point with independent-particle optics (10 atoms, 8×8×8 k-mesh, 1 k-point for the optics, 34 empty bands, spin-polarised): 1.8 min on 4 vCPUs (Intel Xeon).", "Together these used 22 vCPU-minutes."]}}